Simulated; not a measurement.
{"formula": "LiNbAs2O7", "space_group": "P1", "property": "point defect", "of": {"defect": "Li vacancy"}, "method": {"name": "r²SCAN supercell at one k-point, searched from several starting structures in PBEsol, corrected for its size, and set against HSE06's band edges", "program": "VASP 6.6.1, with our DFT code for the band edges and the permittivity, and pydefect 0.10.1 for the correction"}, "notes": ["Charges from +3 to −1 were calculated, in a supercell of 66 atoms whose images lie 10.1 Å apart. There, at one mean-value k-point, away from Γ, VASP relaxed 15 defect structures with PBEsol, and then, with r²SCAN, the best at each charge that the defect held. A relaxation stops, often at its first step in the second functional, once it is predicted to gain under 4 meV more in the first or 8 meV in the second, and that gain is counted. One that runs out of steps may have up to 50 meV left. The size correction (after Kumagai and Oba) uses a static permittivity of 9.3 to 15.9 by axis.", "The remaining notes are on the crystal's structure and ground state.", "In a wide-gap oxide of Ti, V, Nb, Ta, Mo or W, the gap in r²SCAN is typically 0 to 15% below the measured edge of absorption, by our tests."], "caution": "Some of these results are doubtful; see the notes after them.", "values": {"stable_charges": null, "transition_levels": null, "formation_energy_with_fermi_level_at_valence_band_top_eV": null, "formation_energy_with_fermi_level_in_mid_gap_eV": null}, "structure": {"cell": {"a": 5.055, "b": 5.184, "c": 6.157, "alpha": 109.6, "beta": 100.72, "gamma": 98.46}, "sites": [["Li", "1a", 0, 0, 0], ["Nb", "1a", 0.6222, 0.1454, 0.419], ["As", "1a", 0.1133, 0.7412, 0.5537], ["As", "1a", 0.466, 0.5383, 0.96], ["O", "1a", 0.2137, 0.705, 0.8228], ["O", "1a", 0.3211, 0.1767, 0.2532], ["O", "1a", 0.3975, 0.8043, 0.4601], ["O", "1a", 0.6309, 0.4143, 0.732], ["O", "1a", 0.7106, 0.8586, 0.133], ["O", "1a", 0.8906, 0.4387, 0.3637], ["O", "1a", 0.9639, 0.0148, 0.636]], "relaxed_in": "r²SCAN", "starting_structure": "a calculated one from the Alexandria database"}, "ground_state": {"method": "r²SCAN", "program": "our DFT code", "energy_above_hull_meV_per_atom": 50, "magnetic_order": "none"}, "notes_on_the_results": {"notes": ["The band edges are HSE06's, by our DFT code, 4.3 eV apart. Aligned by the mean electrostatic potential, HSE06's valence-band top lies 0.52 eV below r²SCAN's, and its conduction-band bottom 0.46 eV above r²SCAN's, whose gap is 3.31 eV with the supercell's settings. Unless it is said below, a deep level stays put while those edges move, so its depth changes by that edge's shift.", "The defect's levels aren't settled, since at a charge of +3, +2, +1 and 0 the whole cell rearranged. Started from the same rearrangement, the perfect supercell gains nothing that matters in PBEsol, so the rearrangement is the defect's own, and reaches too far for this cell.", "The study goes on without counting those runs of the defect, so none of the numbers below is settled. That leaves no calculated state at a charge of +3, +2 and +1, though one there may be stable. It may lie far lower, so any formation energy below may be far too high, and any charge beyond those that were calculated is a guess. As the Fermi level rises through the gap, the defect's charge goes from 0 to −1. (0/−1) lies 1.21 eV above the valence-band top and 3.08 eV below the conduction-band bottom: its hole traps itself on and around one As (one with 3 O neighbours). That comes from the closed shell's own orbital, counted from the band edge, which avoids the self-interaction that spreads such a carrier. This level moves with that edge, so HSE06's shift is no part of its depth. In our tests a carrier that spreads this far over its neighbours came out 0.2 to 0.3 eV too deep in a cell of the usual size.", "At a charge of −1, its 4 nearest O (at first 1.89 to 2.24 Å away) move about 0.1 Å outwards. At a charge of 0 the defect has the trapped hole. 33% of its orbital is on one As, with 41% in all on three O nearby. The As's 3 bonds to O, of 1.75 to 1.88 Å, shorten by 0.07 Å. The As moves 0.21 Å relative to those neighbours.", "Formation energy, not settled: 0.58 eV with the Fermi level in mid-gap (1.51 eV at the valence-band top and −1.56 eV at the conduction-band bottom), under the conditions of growth that favour the defect most, with a chemical potential, counted from the element at 0 K, of −3.30 eV for Li, in equilibrium with solid As₂O₃ from the Materials Project, solid Li₃AsO₄ from the Materials Project, solid NbO(AsO₄) from OQMD and solid Nb₉O₂₁(AsO₄) from the Materials Project. Where the energy is below zero, the defect would form until it had moved the Fermi level. These energies put the crystal 50 meV per atom above its competing phases of other formulas, so it is taken as level with them, which narrows the chemical potentials' range or fixes them.", "At a charge of 0 the defect can capture an electron from the conduction-band bottom, which frees 3.08 eV. Its luminescence isn't settled, since its levels aren't, so these numbers are only for information. The atoms then move, by 2.8 amu^½ Å in mass-weighted distance, and give 1.12 eV to phonons, so the emission peaks at 1.96 eV. Of that relaxation, 0.33 eV is the correction for the cell's size, mostly for the ions' polarisation beyond it. The motion and its forces are only those within the cell. By the forces that set off that motion, the phonons' mean energy is 74 meV, and so the Huang–Rhys factor is 15. That makes the band 0.67 eV wide at half its height in the cold, and 0.71 eV at 300 K. The two states' parabolas cross 0.86 eV up, which is the classical barrier to capture without light. Any error in HSE06's gap passes into these energies.", "At a charge of +3, +2, +1, 0 and −1 at least one starting structure didn't settle, or rearranged the whole cell, and is left out.", "These further numbers aren't settled. States at a charge of +3, +2, +1 and 0 aren't counted, since the whole cell rearranged. If they are counted, then by r²SCAN's own states, at +3, +2, +1, 0 and −1, without the trapped one, (+3/+1) lies 1.19 eV above the valence-band top, (+1/−1) lies 1.77 eV above the valence-band top, the uncounted state at a charge of +2 misses being stable by 0.54 eV and the uncounted state at a charge of 0 misses being stable by 0.38 eV."], "on_the_method": {"known_error": "This sort of defect wasn't checked systematically, but donors' levels deeper than 0.1 eV were 0.4 eV from measured ones on average, and anion vacancies' 0.6 eV; formation energies were 0.5 eV off for Schottky and Frenkel pairs, nearly all in halides, and a like calculation of neutral oxygen vacancies was 0.8 eV off."}}, "run_times": {"this_property": ["Our DFT code, r²SCAN single point (11 atoms, 80 k-points): 26 s on 4 vCPUs (Intel Xeon).", "Our DFT code, HSE06 single point with band energies (11 atoms, 45 k-points, bands at 3 k-points): 55 s on 16 vCPUs (Intel Xeon).", "Our DFT code, r²SCAN single point with band energies (11 atoms, 140 k-points, bands at 4 k-points): 39 s on 4 vCPUs (Intel Xeon).", "Our DFT code, r²SCAN DFPT Γ-point phonons, permittivity and Born charges with their ground state (11 atoms, 80 k-points, further k-points of its own for the field's response): 47 s on 16 vCPUs (Intel Xeon).", "pydefect, finite-size charge corrections, 28 runs: 2 to 3 s each on 4 vCPUs, summing to 64 s.", "Its runs, timed or not, include those on the perfect crystal, and any on an element, but not those behind its hull of competing phases."]}}